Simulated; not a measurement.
{"formula": "ScNiPtGa", "space_group": "P-6m2", "property": "orbital make-up of the electronic states", "method": {"name": "r²SCAN, with Löwdin's projections of the states", "program": "our DFT code", "known_error": "In our tests on 61 crystals, our DFT code and VASP agreed within 0.05 eV on a centre and 1 point on a share nine times in ten, but another choice of orbitals often changes a share by 10 to 60% of itself, and typically moves a centre by 0.1 eV, or by 0.3 for an early metal's d and 0.7 for a metal's p."}, "notes": ["Our DFT code projects the states on free atoms' orbitals, made orthogonal by Löwdin's method, and our own script averages over energy, so counts and shares are approximate.", "A shell's centre is the mean energy of the middle 80% of its filled states, over all its element's atoms, and its marks are the means around their 10% and 90% points. Its count includes its share of the bonds, so a formally empty shell has one too.", "Energies are from the Fermi level, and states are counted down to −12 eV, or −17 for Sc 3d, Ga 4s and Ga 4p. A shell may have gaps between its marks, so its centre is a mean and needn't be a level. Weight in a distant band can pull a mark far out, and the centre too.", "Densities of states are of both spins, and are converged to about 5%, except beside narrow peaks and in dips. Those at the Fermi level are averaged over about 0.1 eV, so beside a steep edge they take in its tail.", "The rest of the states lies in shells that aren't named, such as most elements' outer s, or in no orbital, as between the atoms. Most metals' empty p shells aren't projected on, so their neighbours' counts and shares take in part of that weight.", "The d shell of Sc is wide enough to take in part of the neighbours' states, so its weight in the filled states and at the Fermi level can be too high.", "These states are calculated without spin–orbit coupling, which would split Pt 5d."], "values": {"filled_shells": {"Sc 3d": {"electrons_per_atom": 1.8, "centre_eV": -2.35, "lower_mark_eV": -5.7, "upper_mark_eV": -0.3}, "Ni 3d": {"electrons_per_atom": 8.9, "centre_eV": -1.68, "lower_mark_eV": -3.1, "upper_mark_eV": -0.9}, "Pt 5d": {"electrons_per_atom": 9.0, "centre_eV": -3.78, "lower_mark_eV": -5.2, "upper_mark_eV": -1.7}, "Ga 4s": {"electrons_per_atom": 1.3, "centre_eV": -7.06, "lower_mark_eV": -9.0, "upper_mark_eV": -1.8}, "Ga 4p": {"electrons_per_atom": 2.5, "centre_eV": -3.49, "lower_mark_eV": -6.1, "upper_mark_eV": -0.5}}, "states_at_the_fermi_level_per_eV_per_atom": 0.67, "mean_states_per_eV_per_atom_in_ranges_from_the_fermi_level": {"−1.5 to 0 eV": 0.94, "−0.3 to 0 eV": 0.59, "0 to 0.3 eV": 0.62, "0 to 1.5 eV": 0.42}, "shares_at_the_fermi_level_percent": {"Sc 3d": 29, "Ga 4p": 28, "Ni 3d": 18, "Pt 5d": 9, "Ga 4s": 1, "the rest": 15}, "states_at_the_fermi_level_per_eV_per_atom_of_its_element": {"Sc 3d": 0.76, "Ni 3d": 0.48, "Pt 5d": 0.24, "Ga 4s": 0.037, "Ga 4p": 0.76}}, "structure": {"cell": {"a": 4.165, "c": 8.38}, "sites": [["Sc", "1a", 0, 0, 0], ["Sc", "1d", "1/3", "2/3", 0.5], ["Ni", "2g", 0, 0, 0.3408], ["Pt", "2h", "1/3", "2/3", 0.1703], ["Ga", "2i", "2/3", "1/3", 0.2684]], "relaxed_in": "r²SCAN", "starting_structure": "a calculated one from the Open Quantum Materials Database"}, "ground_state": {"method": "r²SCAN", "program": "our DFT code", "energy_above_hull_meV_per_atom": 49, "magnetic_order": "none"}, "notes_on_the_results": {"notes": ["Within 1.5 eV of the Fermi level the density of states, per eV and atom and averaged over about 0.1 eV, is highest (1.70) at −1.05 eV. It stays above half of that from −2.48 to −0.83 eV, which reaches beyond those 1.5 eV. Within 1.5 eV of the Fermi level it is lowest (0.25) at +0.65 eV."]}, "run_times": {"this_property": ["Our DFT code, r²SCAN single point with density of states (8 atoms, 500 k-points, 2,592-point k-mesh for the density of states): 1.9 min on 4 vCPUs (Intel Xeon)."]}}